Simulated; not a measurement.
{"formula": "Cu5Au4", "space_group": "I4/mmm", "property": "orbital make-up of the electronic states", "method": {"name": "r²SCAN, with Löwdin's projections of the states", "program": "our DFT code", "known_error": "In our tests on 61 crystals, our DFT code and VASP agreed within 0.05 eV on a centre and 1 point on a share nine times in ten, but another choice of orbitals often changes a share by 10 to 60% of itself, and typically moves a centre by 0.1 eV, or by 0.3 for an early metal's d and 0.7 for a metal's p."}, "notes": ["Our DFT code projects the states on free atoms' orbitals, made orthogonal by Löwdin's method, and our own script averages over energy, so counts and shares are approximate.", "A shell's centre is the mean energy of the middle 80% of its filled states, over all its element's atoms, and its marks are the means around their 10% and 90% points. Its count includes its share of the bonds, so a formally empty shell has one too.", "Energies are from the Fermi level, and states are counted down to −12 eV. A shell may have gaps between its marks, so its centre is a mean and needn't be a level. Weight in a distant band can pull a mark far out, and the centre too.", "Densities of states are of both spins, and are converged to about 5%, except beside narrow peaks and in dips. Those at the Fermi level are averaged over about 0.1 eV, so beside a steep edge they take in its tail.", "These states are calculated without spin–orbit coupling, which would split Au 5d."], "caution": "Some of these results are doubtful; see the notes after them.", "values": {"filled_shells": {"Cu 3d": {"electrons_per_atom": 9.8, "centre_eV": -2.62, "lower_mark_eV": -4.5, "upper_mark_eV": -1.7}, "Au 5d": {"electrons_per_atom": 9.7, "centre_eV": -4.85, "lower_mark_eV": -6.6, "upper_mark_eV": -2.4}}, "states_at_the_fermi_level_per_eV_per_atom": 0.26, "mean_states_per_eV_per_atom_in_ranges_from_the_fermi_level": {"−1.5 to 0 eV": 0.31, "−0.3 to 0 eV": 0.27, "0 to 0.3 eV": 0.27, "0 to 1.5 eV": 0.26}, "shares_at_the_fermi_level_percent": {"Cu 3d": 20, "Au 5d": 14, "the rest": 66}, "states_at_the_fermi_level_per_eV_per_atom_of_its_element": {"Cu 3d": 0.094, "Au 5d": 0.082}}, "structure": {"cell": {"a": 8.149, "c": 3.865}, "sites": [["Cu", "2a", 0, 0, 0], ["Cu", "8h", 0.339, 0.339, 0], ["Au", "8i", 0.316, 0, 0]], "relaxed_in": "r²SCAN", "starting_structure": "a calculated one from the Alexandria database"}, "ground_state": {"method": "r²SCAN", "program": "our DFT code", "energy_above_hull_meV_per_atom": 9, "magnetic_order": "none"}, "notes_on_the_results": {"notes": ["Within 1.5 eV of the Fermi level the density of states, per eV and atom and averaged over about 0.1 eV, is highest (0.67) at the lower end of that range. Within 1.5 eV of the Fermi level it is lowest (0.25) at +0.65 eV.", "The rest of the states lies in shells that aren't named, such as most elements' outer s, or in no orbital, as between the atoms. At the Fermi level it is so large that the named shells are a poor description. Most metals' empty p shells aren't projected on, so their neighbours' counts and shares take in part of that weight."]}, "run_times": {"this_property": ["Our DFT code, r²SCAN single point with density of states (9 atoms, 10×10×10 k-mesh, 19×19×19 k-mesh for the density of states): 40 s on 16 vCPUs (AMD EPYC)."]}}